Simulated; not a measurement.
{"formula": "YbGa4", "space_group": "I4/mmm", "property": "optical response and colour of a metal", "method": {"name": "r²SCAN", "program": "dft", "known_error": "In our tests on 21 metals, its reflectance near 633 nm missed the measured one by 4 percentage points in the median, but by 19 to 28 in copper, TiN and AuAl₂, and in an earlier test by 38 in VN."}, "notes": ["The spectrum is that of independent particles, without local fields or spin–orbit coupling. The free electrons' damping isn't calculated, but taken as 0.1 eV. The transitions between bands are smeared by 0.1 eV, and their lifetimes, which would smooth peaks and dips, are left out.", "A reflectance is a flat surface's at normal incidence, and the colour is that of its mirror reflection in daylight. They and ε are means over polarisations. The film is free-standing and has that mean ε, and the sunlight is AM1.5G. The sphere is far smaller than the wavelength, and a value for a range is a mean over photon energy. The dip is the lowest clear local minimum from 390 to 750 nm, and its place is only rough.", "Correlation, which makes the electrons of a narrow f band heavier, is left out, so the real plasma energies are probably lower. r²SCAN misplaces the f levels of Yb, so the transitions from or to them are unreliable.", "The lowest plasmon is taken as the first energy at which ε₁ rises through zero with an ε₂ under 2, or under 5 if that zero is sharp. The strongest peak of energy loss can lie far higher. Over 8 eV ε₁ often grazes zero, so the plasmon can be many eV wide, and another zero could have counted. Its energy hasn't been tested against measurement.", "The remaining notes are on the crystal's structure and ground state.", "r²SCAN binds trivalent Yb too weakly, by about 0.6 eV for each Yb atom beyond its usual error, and divalent YbCl₂ by 0.4, in our tests against measurement. It also puts Yb's filled 4f levels too high, which narrows the gap of a compound of divalent Yb or closes it."], "structure": {"cell": {"a": 4.287, "c": 10.53}, "sites": [["Yb", "2a", 0, 0, 0], ["Ga", "4d", 0, 0.5, 0.25], ["Ga", "4e", 0, 0, 0.3852]], "relaxed_in": "r²SCAN", "starting_structure": "a calculated one from the Materials Project"}, "values": {"unscreened_plasma_energy_of_free_electrons_eV": 4.42, "least_unscreened_plasma_energy_over_polarisations_eV": 2.64, "polarisation_of_plasmon_and_onset": "across c", "lowest_plasmon_eV": 13.65, "interband_onset_eV": null, "reflectance_percent": {"450 nm": 60, "550 nm": 59, "633 nm": 56, "650 nm": 56}, "permittivity_at_633_nm": {"ε1": 5.3, "ε2": 27}, "dip_in_reflectance": {"wavelength_nm": 670, "reflectance_percent": 56}, "interband_ε2": {"0.5 eV": 76, "0.75 eV": 63, "1 eV": 37, "1.25 eV": 29, "1.5 eV": 25, "2 eV": 27, "3 eV": 27, "5 eV": 5.8}, "colour_CIELAB": {"L*": 81, "a*": -1, "b*": -2, "C*": 2}, "sunlight_absorbed_by_an_opaque_piece_percent": 36, "daylight_through_a_10_nm_film_percent": 15, "width_of_hyperbolic_range_eV": 0.0, "absorption_of_a_small_sphere_in_water_um2_per_um3": {"400 to 700 nm": 9.3, "700 to 1350 nm": 4.3}, "mean_interband_ε2_from_800_to_2500_nm": 44}, "ground_state": {"method": "r²SCAN", "program": "dft", "energy_above_hull_meV_per_atom": 0, "magnetic_order": "none"}, "notes_on_the_results": {"notes": ["The free electrons' plasma energy is 4.42 eV (5.1 across c and 2.6 along c). The plasmon is given for light polarised across c, where the crystal conducts best. That polarisation's ε₁ first rises through zero at 1.84 eV, but with an ε₂ of 23 that is too damped to count as a plasmon. The lowest zero that is sharp, or has little loss, is the plasmon at 13.65 eV.", "For light polarised across c, the ε₂ of the transitions between bands is already over 1 at 0.3 eV, the lowest energy that is looked at, so no onset is given. A clear window, in which it stays under 1 just above the plasmon, is looked for only where the plasmon lies under 5 eV.", "The absorption of a small sphere of it in water has no strong, clear peak between 0.5 and 5 eV, but rises to 61 μm² per μm³ by 5 eV. The sphere's plasmon needs ε₁ near −3.5 and a small ε₂.", "From 0.35 eV to 1.83 eV, ε₁ is negative for one polarisation and positive for another, and that is the widest of several such stretches. But to count as hyperbolic it has to be larger in size than ε₂ in both, and no such range is 0.05 eV wide. Within that stretch it comes nearest at 0.51 eV, where ε is −90 + 116i across c and 28 + 36i along c.", "The remaining notes are on the crystal's structure and ground state.", "Spin–orbit coupling takes the ground state's density of states at the Fermi level from 0.26 to 0.41 per eV per atom."]}, "run_times": {"this_property": ["r²SCAN single point with independent-particle optics (5 atoms, 576 k-points, 34 empty bands, k·p interpolation between the k-points): 3.0 min on 4 vCPUs (AMD EPYC)."]}}